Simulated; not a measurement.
{"step": "Rh(Cp)* + H* → Rh* + CpH*", "abbreviations": {"CpH": "cyclopentadiene, C5H6", "Cp": "cyclopentadienyl, C5H5"}, "face": "Rh(111)", "about": "Part of a network of reactions for the thermal atomic layer deposition of Rh on itself. The slab was cut from the crystal at rev-vdW-DF2's lattice (a = 3.811 Å), and is 6.6 Å thick, with its lowest 50% of atoms held. In rev-vdW-DF2's tests of this slab with Cl, CO and an adatom, a finer k-mesh than the energies' moved an energy of adsorption by up to 0.01 eV (0.6%), a wider cell (where the site was the same) by 0.04 eV (2.1%), and more held layers by 0.06 eV (3.0%), where the percentages are of those energies' mean size. The clean slab has no moment in rev-vdW-DF2, but r²SCAN+rVV10 has a magnetic state that is 3 meV an atom lower, which isn't used.", "method": "Plane-wave PAW DFT in our DFT code. rev-vdW-DF2 made the structures and vibrations, from starts that learned potentials proposed, and r²SCAN+rVV10, optB88-vdW and RPBE are single points on those structures. optB88-vdW is close kin to rev-vdW-DF2, so their agreement shows little, and RPBE has no dispersion, so it binds large fragments too weakly. A star marks what is adsorbed. Each fragment is alone in its cell on a clean face, where a film that grows is crowded and rough. Energies are electronic, with no zero-point energy unless they say so. The slab is Rh64, with its lowest 32 atoms held, in a cell of 1.01 nm² by 25 Å, with a dipole correction. Its k-mesh is 2×2 shifted for structures and 3×3 shifted for energies, which are extrapolated from a Gaussian smearing of 0.2 eV. Each energy had a search for lower electronic states. rev-vdW-DF2's also tested for a magnet, and the other methods have spin only where it found one. Wavenumbers are with the slab held still, so by the reduced mass the stretch of a bond to one of its atoms is too low, by up to about half where that atom is much the lighter. Reactants and products are each at their lowest found, and apart, from runs that aren't among those timed here. Atoms count as bonded within 1.22 times the sum of their covalent radii plus 0.1 Å, and hollows of different stacking aren't told apart.", "search": "The learned potential PET-MAD began 64 scans, and refined the lowest. Another learned potential climbed from 32 copies of the lowest tops. DFT tried 3 of the lowest paths, and a lower one may exist. Moves between sites and conformers are taken to be faster than the step. One calculator jumped between all these structures, which is the likely cause of any warning on its trajectory's energy.", "known_errors": ["Against 15 barriers of small molecules on Ru, Rh, Ir and NiAl, derived from measurements (three are those of functionals that match molecular beams, one of them RPBE), the mean absolute error was 0.41 eV (46% of the mean size) in rev-vdW-DF2, 0.50 (55%) in r²SCAN+rVV10, 0.35 (39%) in optB88-vdW and 0.16 (18%) in RPBE. On average rev-vdW-DF2 put the 7 from the gas 0.56 eV (77%) too low, the 5 splittings on the surface 0.29 eV (31%) too low and the 3 recombinations 0.28 eV (22%) too high. In rev-vdW-DF2, 29 differences between them of over 0.2 eV (0.87 on average) were 58% off, and 86% had the right sign. So rev-vdW-DF2 missed our pass mark (0.2 eV and 25%, with differences under 50% off and 85% right in sign). RPBE met it. Trends between faces are barely tested. No measured case had a halogen, a precursor or a large ligand, or was on Mo or a silicide.", "In all 26 whole reactions that were checked against tabulated enthalpies (of metal halides, carbonyls and RuO₄), all four methods put the way from the gaseous precursor to the film too far uphill, by a mean 1.6 to 1.9 eV a molecule (47% to 57% of the mean size). Their spread doesn't show this error, and how it's shared among the steps is unknown.", "A random 162 steps were searched again on PET-MAD alone, about three times as hard and from another seed. In rev-vdW-DF2 its top was over 0.1 eV lower (about 14% of a typical barrier) in 24, and that much higher in 11. Only 10 of the lower ones were converged saddles that lead to the products, and those were at most 0.5 eV lower.", "As a test of the program alone, VASP made r²SCAN+rVV10 single points on the same structures for 1099 steps of smaller fragments without spin. Its barriers differed from our DFT code's by a mean 0.004 eV (0.6% of their mean size), and by at most 0.03."], "outcome": "On the lowest proposed path DFT couldn't converge this step's saddle, so the barrier is only an estimate, which may be too high or too low. The top is no stationary point: DFT relaxed it with its reacting coordinates held where PET-MAD's path was highest, and with springs on any other bond within the adsorbate that was about to part. Its distances from the slab were held too, as a first relaxation slid away from that point or was otherwise unsound. ", "reaction_energy_eV": {"rev-vdW-DF2": 0.7, "r²SCAN+rVV10": 0.74, "optB88-vdW": 0.68, "RPBE": 1.22, "range": "0.54 eV, 65% of their mean size (0.06 eV without RPBE)", "signs": "agree"}, "in_rev-vdW-DF2": {"apart": {"Rh(Cp)*": "Rh to 3 Rh", "H*": "H to 3 Rh", "Rh*": "Rh to 3 Rh", "CpH*": "C to 1 Rh (×4)"}, "at_the_top": {"bonds_to_the_slab_Å": {"Rh1–Rh(s)": [2.44, 2.45, 2.54], "H12–Rh(s)": [1.82, 1.83, 2.01]}, "own_bonds_Å": {"Rh1–C4": 2.48, "C2–C4": 1.43, "Rh1–C6": 2.14, "C4–C6": 1.43, "Rh1–C8": 2.36, "C6–C8": 1.44, "C2–C10": 1.41, "C8–C10": 1.43}, "bader_charge_e": -0.05, "bader_charges_e": {"Rh1": 0.19, "C2": -0.06, "C4": -0.08, "C6": -0.12, "C8": -0.1, "C10": -0.04}, "work_function_eV": {"clean": 5.43, "with_it": 4.74}, "d_band_centre_of_the_bonded_atoms_when_clean_eV": -1.77, "largest_move_of_a_slab_atom_Å": 0.09, "wavenumbers_cm-1": "67i 47i 46 58 95 96 144 173 292 389 552 564 698 734 753 780 784 793 823 859 971 992 1011 1029 1089 1173 1240 1269 1309 1383 1400 3079 3100 3129 3138 3143", "structure_Å": "Rh1 0.00 0.00 1.93; C2 -1.42 2.47 2.88; H3 -1.71 3.46 2.53; C4 -0.10 2.08 3.27; H5 0.78 2.72 3.25; C6 -0.18 0.81 3.91; H7 0.58 0.36 4.54; C8 -1.52 0.32 3.70; H9 -1.93 -0.60 4.10; C10 -2.29 1.38 3.13; H11 -3.36 1.37 2.95; H12 -2.87 0.25 1.07; Rh(s) -0.17 -1.52 0.04; Rh(s) -1.48 0.89 0.07; Rh(s) 1.22 0.95 0.04; Rh(s) -2.87 -1.47 0.03; Rh(s) -4.23 0.89 0.03"}}, "run_times": ["a search for a fragment's poses with the learned potential PET-MAD (75 atoms): 527 s on 16 vCPUs (AMD EPYC).", "a search for a step's saddles with the learned potential PET-MAD (76 atoms): 4,370 s on 16 vCPUs (AMD EPYC).", "rev-vdW-DF2 search for a saddle and its ends in our DFT code, with the learned potential PET-MAD choosing the steps (76 atoms): 7,963 s on 16 vCPUs (AMD EPYC).", "rev-vdW-DF2 relaxation of a slab in our DFT code (64 atoms): 27 s on 16 vCPUs (AMD EPYC).", "rev-vdW-DF2 single point on a slab in our DFT code, with a search for lower electronic states, 3 runs (64 to 76 atoms): 18 to 466 s each on 16 vCPUs (AMD EPYC).", "r²SCAN+rVV10 single point on a slab in our DFT code, with a search for lower electronic states, 2 runs (64 to 76 atoms): 101 to 206 s each on 16 vCPUs (AMD EPYC).", "optB88-vdW single point on a slab in our DFT code, with a search for lower electronic states, 2 runs (64 to 76 atoms): 40 to 67 s each on 16 vCPUs (AMD EPYC).", "RPBE single point on a slab in our DFT code, with a search for lower electronic states, 2 runs (64 to 76 atoms): 29 to 65 s each on 16 vCPUs (AMD EPYC).", "searches for saddles and their ends with a learned potential, and not DFT (76 atoms): 28 s on one shared H100.", "rev-vdW-DF2 relaxation of a held top in our DFT code, with the learned potential PET-MAD choosing the steps (76 atoms): 108 s on 16 vCPUs (AMD EPYC).", "rev-vdW-DF2 force constants of an adsorbate by finite differences in our DFT code, 2 runs (76 atoms): 687 to 714 s each on 16 vCPUs (AMD EPYC)."]}